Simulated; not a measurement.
{"formula": "BaSr2In6O12", "space_group": "P-6", "property": "relaxed structure and formation energy", "method": {"name": "r²SCAN", "program": "dft", "known_error": "On oxides and halides in our tests, it missed measured formation enthalpies by 0.07 eV per atom and volumes by 1% on average. Its competing phases and elements may have used any of our builds. Put on one zero, their energies agreed within 0.13 meV per atom in nine of ten, but about one magnetic run in fifty ended in another state."}, "notes": ["A learned potential took the relaxation's first steps, and DFT finished it. No distortion of lower symmetry was looked for, except any that an order of spins or orbitals brings, so the crystal may be unstable against one.", "The hull is built from a list of measured and predicted phases of these elements, in the same method. Most of those were relaxed by a learned potential and then loosely by DFT, which in a few left the potential's cell as it was.", "A label such as Sr1 counts that element's sites, in the structure's order.", "The formation energy is relative to bcc Ba, fcc Sr (ferromagnetic in r²SCAN, unlike the real metal; the moments lower that metal by about 8 meV per Sr atom), tetragonal In and O₂ molecules.", "The gap in r²SCAN is typically 20 to 30% too narrow, by our tests."], "structure": {"cell": {"a": 9.996, "c": 3.313}, "sites": [["Ba", "1a", 0, 0, 0], ["Sr", "1c", "1/3", "2/3", 0], ["Sr", "1f", "2/3", "1/3", 0.5], ["In", "3j", 0.0016, 0.3506, 0], ["In", "3k", 0.3494, 0.3487, 0.5], ["O", "3j", 0.115, 0.8035, 0], ["O", "3j", 0.5223, 0.3969, 0], ["O", "3k", 0.1215, 0.52, 0.5], ["O", "3k", 0.2873, 0.104, 0.5]], "relaxed_in": "r²SCAN", "before_relaxation": {"source": "a calculated one from the Alexandria database", "space_group": "P-6", "cell": {"a": 10.123, "c": 3.358}, "sites": [["Ba", "1a", 0, 0, 0], ["Sr", "1c", "1/3", "2/3", 0], ["Sr", "1f", "2/3", "1/3", 0.5], ["In", "3j", 0.0019, 0.3505, 0], ["In", "3k", 0.3497, 0.349, 0.5], ["O", "3j", 0.1143, 0.8029, 0], ["O", "3j", 0.524, 0.3976, 0], ["O", "3k", 0.1224, 0.5207, 0.5], ["O", "3k", 0.2855, 0.1032, 0.5]]}}, "values": {"formation_energy_eV_per_atom": -2.2, "energy_above_hull_meV_per_atom": 18, "cohesive_energy_eV_per_atom": 4.78, "band_gap_eV": 2.59, "gap_is_direct": false, "least_direct_gap_eV": 2.67, "density_g_per_cm3": 6.91, "volume_Å3_per_atom": 13.65, "magnetic_order": "none", "dimensions_of_bonding": 3, "is_polar": false, "nearest_neighbours_Å": {"In–O": 2.16, "Sr–O": 2.48, "Ba–O": 2.73}, "neighbours": {"Ba": "9 O (3 at 2.73 and 6 at 3.01 Å)", "Sr1": "9 O (6 at 2.50 and 3 at 3.10 Å)", "Sr2": "9 O (6 at 2.48 and 3 at 3.31 Å), 3 In at 3.25 Å and 2 Sr at 3.31 Å [3 more O at 3.96 Å]", "In1 and In2": "6 O at 2.16 to 2.26 Å [InO₆ octahedron, angles 79 to 104°]", "O1": "3 In (2 at 2.16 and 1 at 2.17 Å), 1 Ba at 2.73 Å and 1 Sr at 3.10 Å", "O2 and O3": "3 In at 2.19 to 2.26 Å and 2 Sr at 2.48 to 2.50 Å", "O4": "3 In (1 at 2.20 and 2 at 2.21 Å), 2 Ba at 3.01 Å and 1 Sr at 3.31 Å"}, "shortest_distances_of_other_pairs_Å": {"Sr–In": 3.24, "Ba–Ba": 3.31, "In–In": 3.31, "Ba–In": 3.5}, "lowest_mixture_of_other_formulas": [{"formula": "SrIn2O4", "space_group": "Pnma", "share_of_atoms": 0.667, "formation_energy_eV_per_atom": -2.242, "structure_is_from": "the Materials Project"}, {"formula": "BaIn2O4", "space_group": "P2_1/m", "share_of_atoms": 0.333, "formation_energy_eV_per_atom": -2.17, "structure_is_from": "OQMD"}], "energy_above_that_mixture_meV_per_atom": 18}, "notes_on_the_results": {"notes": ["Through its 9 O, Ba shares faces with 2 Ba and 3 In, edges with 6 In, and corners with 9 Sr and 6 In. Through its 9 O, Sr1 shares faces with 2 Sr and 3 In, edges with 6 In, and corners with 3 Ba and 6 In. Through its 9 O, Sr2 shares faces with 2 Sr and 3 In, edges with 6 In, and corners with 6 Ba and 6 In. Through its 6 O, In1 shares faces with 1 Ba and 1 Sr, edges with 2 Sr and 4 In, and corners with 2 Ba, 2 Sr and 4 In (In–O–In 123 to 126°). Through its 6 O, In2 shares a face with 1 Sr, edges with 2 Ba, 2 Sr and 4 In, and corners with 2 Sr and 4 In (In–O–In 123 to 126°).", "No other structure of this formula was found to lie lower.", "No moments survive from a start with parallel spins.", "The band gap is indirect, from a point near k = (0.5, 0, 0.26) to Γ. The least direct gap lies at Γ. Here k is in the reciprocal axes of the conventional cell."]}, "run_times": {"relaxation_and_ground_state": ["The learned potential PET-MAD, first guess at the structure, which DFT may not use (21 atoms): 12 s on 4 vCPUs (Intel Xeon).", "r²SCAN single point, 2 runs (21 atoms): 29 s (176 k-points) and 32 s (63 k-points, spin-polarised) on 4 vCPUs (AMD EPYC).", "r²SCAN relaxation (21 atoms, 63 k-points, 4 steps): 10 s on 16 vCPUs (AMD EPYC).", "r²SCAN single point with band energies, 2 runs (21 atoms, 63 k-points): 14 s (bands at 32 k-points) and 17 s (bands at 68 k-points) on 16 vCPUs (AMD EPYC).", "r²SCAN single point with band energies (21 atoms, 63 k-points, bands at 21 k-points): 27 s on 4 vCPUs (AMD EPYC).", "Together these used 18 vCPU-minutes."]}}